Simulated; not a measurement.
{"property": "XPS core-level shifts at a defect", "host": "monoclinic HfO₂", "formula": "HfO2", "space_group": "P2_1/c", "defect": "Si on a site of Hf next to an interstitial O", "symbol": "Si_Hf–O_i(0)", "charge": 0, "series": ["Core-level shifts of Si in monoclinic HfO₂", "Core-level shifts of the host's atoms around a guest on a site of Hf next to an interstitial O in monoclinic HfO₂"], "method": "Every value is calculated by DFT, and not measured, in the plane-wave PAW program VASP 6.6.1. The cell has 144 sites, on a lattice from r²SCAN in our DFT code, with one mean-value k-point, a cutoff of 410 eV and the PAW files Hf_sv_GW, O and Si_GW. The start is the lowest state of this charge in an earlier search of many sites, shapes and spins, in r²SCAN and HSE06. Its relaxation is in the meta-GGA r²SCAN, as a closed shell. That state's bonds, charges and core levels are used to choose at most three atoms, within 5.5 Å of the defect. On that structure, r²SCAN, the screened hybrid HSE06 and the GGA PBEsol give each one's binding energy as the difference of two total energies (ΔSCF), without and with a whole core hole. Its electron leaves the cell, the valence electrons relax, and the atoms and the other core electrons are held. The hole has no spin, and there is no spin–orbit coupling. Such an energy holds a constant of the PAW file, so only its shift is given, from a reference in the same supercell. Our own code aligns each cell with the perfect one by its far atoms' core levels, and takes out the potential of a charged defect's images, as Kumagai and Oba's point charges (Phys. Rev. B 89, 195205) in the crystal's calculated static permittivity. Bader charges are from critic2, with the smooth valence density summed in the whole density's basins, so they can differ from all-electron ones. The warm-ups start from neutral atoms' density, which in a charged cell draws a harmless warning from VASP's mixer (BRMIX).", "definitions": "A positive shift is to a higher binding energy. It's that between two peaks of one sample, with one Fermi level, in the limit of few defects. A defect that moves the Fermi level also moves all the peaks together, which isn't counted. A charged defect's own potential is counted, with no screening by free carriers or by a nearby defect of the other sign. The initial-state part is from the Kohn–Sham core level in the ground state, and the screening part is the rest, which is negative where the electrons screen the hole better than at the reference. The final state is the one that an SCF with a closed shell reached, and there are no satellites, widths or intensities. Few atoms lie beside a dilute defect, so a shift doesn't show that its peak could be seen. A small v is a vacancy.", "lab_check": "This method missed its lab check, whose mark was a mean miss of 25%. On 36 shifts of a host's atom with one or two known bonds changed, r²SCAN's mean miss was 0.63 eV, or 56% of the measured shifts' mean size (59% in HSE06 and 52% in PBEsol). Of the 34 that were measured at 0.3 eV or more, it gave 33 the right sign and 1 almost no shift, but it gave the smaller shift of Si–H in silicon the wrong sign. All are lines of O, C, Si, Ge or As, so no metal's line was checked, and none was measured at a lone defect in a bulk crystal. They are of the same bond at a surface, at an interface or in a film, where its strain, screening and charge differ. Our shift was too large in 13 of the 14 where our defect was charged (mostly O–H), and too small in 15 of the 22 where it was neutral. On 6 shifts between two forms of a guest, mostly in heavily doped or implanted samples, r²SCAN's mean miss was 2.55 eV (89%), with every sign right. Most of that miss is from two shifts in SiO₂ between forms of opposite charge, which it made about 2.5 times too large.", "known_error": "In our tests in r²SCAN, a cell about twice as large moved 35 shifts at 16 charged defects by a mean 0.02 eV (1.5% of their mean size) and at most 0.08, and 12 shifts at 6 neutral ones by a mean 0.04 eV (6%) and at most 0.15, at a deep defect in silicon. A cutoff of 600 eV with harder PAW files for the light elements moved 20 shifts by a mean 0.01 eV (0.7%). Like atoms' core levels in the perfect cells differ by up to 0.04 eV, and mostly by under 0.01, so a shift of under 0.1 eV means little. Searching 61 defects again, with three times the random moves, found a lower state at 7 of their 183 stable charges (4%).", "notes": ["In our tests on a few gas molecules, the frozen core of this PAW file for Si made Si 2p shifts about 10% larger than all-electron ΔSCF's in PySCF with bonds to F or Cl, and about 20% with bonds to O."], "lines": [{"line": "Si 2p", "atom": "Si2", "which": "the defect's own Si", "neighbours_in_r²SCAN": "5 O at 1.68 to 1.83 Å", "Bader_charge_in_r²SCAN_e": 3.18, "against": "the line of Si_Hf(0) in the same crystal", "shift_eV": {"r²SCAN": 0.06, "HSE06": 0.06, "PBEsol": 0.03}, "agreement_between_methods": "The three methods agree that it's within 0.1 eV of zero. They span 0.03 eV.", "parts_in_r²SCAN_eV": {"initial_state": 0.2, "screening": -0.14}, "alignment_and_images_included_in_r²SCAN_eV": 0.05, "reference_sites_in_r²SCAN": [{"neighbours": "4 O at 1.64 to 1.73 Å", "Bader_charge_e": 3.15}]}, {"line": "O 1s", "atom": "O1", "which": "part of the defect itself, on no site of O's own or sharing one", "neighbours_in_r²SCAN": "1 O at 1.44 Å, 1 Si at 1.83 Å and 2 Hf at 2.30 to 2.74 Å", "Bader_charge_in_r²SCAN_e": -0.81, "against": "the mean line of O's sites in the perfect crystal", "shift_eV": {"r²SCAN": 2.65, "HSE06": 2.76, "PBEsol": 2.53}, "agreement_between_methods": "The three methods agree on the sign. They span 0.23 eV, or 9% of their mean size.", "parts_in_r²SCAN_eV": {"initial_state": 2.55, "screening": 0.1}, "alignment_and_images_included_in_r²SCAN_eV": -0.01, "reference_sites_in_r²SCAN": [{"share": 0.5, "neighbours": "4 Hf at 2.14 to 2.25 Å", "Bader_charge_e": -1.35, "shift_from_the_mean_eV": 0.24}, {"share": 0.5, "neighbours": "3 Hf at 2.04 to 2.14 Å", "Bader_charge_e": -1.29, "shift_from_the_mean_eV": -0.24}]}, {"line": "O 1s", "atom": "O8", "which": "of the O at and around the defect, the one with the largest negative initial-state shift, which is on or near a site of its own, 2.3 Å from the nearest part of the defect", "neighbours_in_r²SCAN": "3 Hf at 2.03 to 2.07 Å and 1 O at 2.28 Å", "Bader_charge_in_r²SCAN_e": -1.26, "against": "the line of O on the same kind of site in the perfect crystal", "shift_eV": {"r²SCAN": -0.77, "HSE06": -0.8, "PBEsol": -0.7}, "shift_from_the_mean_line_of_all_its_sites_eV": {"r²SCAN": -0.52, "HSE06": -0.54, "PBEsol": -0.47}, "agreement_between_methods": "The three methods agree on the sign. They span 0.10 eV, or 13% of their mean size.", "parts_in_r²SCAN_eV": {"initial_state": -0.77, "screening": 0.0}, "alignment_and_images_included_in_r²SCAN_eV": -0.01, "reference_sites_in_r²SCAN": [{"is_this_atom's": true, "share": 0.5, "neighbours": "4 Hf at 2.14 to 2.25 Å", "Bader_charge_e": -1.35, "shift_from_the_mean_eV": 0.24}, {"share": 0.5, "neighbours": "3 Hf at 2.04 to 2.14 Å", "Bader_charge_e": -1.29, "shift_from_the_mean_eV": -0.24}]}], "structure_in_r²SCAN": {"shape": "One Si lies 0.48 Å from a 7-fold site of Hf, with 5 O at 1.68 to 1.83 Å. One O lies 0.95 Å from a 4-fold site of O, with 1 O at 1.44 Å, 1 Si at 1.83 Å and 2 Hf at 2.30 to 2.74 Å. Those two atoms are 1.83 Å apart. Of the host's other atoms, these have drawn apart: Hf–O from 2.25 to 2.96 Å. The site of O that holds O and O is of kind 1 of 2, which has 4 Hf at 2.14 to 2.25 Å in the perfect crystal.", "largest_force_eV_per_Å": 0.03, "nearest_and_most_shifted_atoms": {"columns": "atom, x, y and z (Å from the defect's middle), Bader charge (e), and initial-state shift (eV; Hf 4f, O 1s and Si 2p) from its own site in the perfect crystal, or for one of the defect's own atoms from its reference", "rows": ["O1 -0.443 -0.414 -0.684 -0.81 +2.55", "Si2 0.444 0.414 0.684 +3.18 +0.20", "O3 -0.265 -1.845 -0.640 -0.69 +1.50", "O4 1.175 1.623 -0.221 -1.48 +0.41", "O5 0.941 0.865 2.272 -1.44 +0.42", "O6 1.685 -0.812 0.742 -1.45 +0.31", "O7 -1.126 1.196 1.225 -1.47 +0.11", "O8 -1.233 1.565 -1.507 -1.26 -0.77", "Hf9 -1.692 -0.137 -2.592 +2.66 +0.00", "O10 -1.075 -1.477 1.768 -1.30 -0.47", "Hf11 -2.120 -2.434 0.117 +2.65 -0.21", "O12 -2.747 -1.708 -1.787 -1.31 +0.08", "O13 -0.129 -1.380 -3.484 -1.36 -0.05", "Hf14 2.611 -0.292 2.656 +2.64 -0.03", "Hf15 -0.313 2.340 3.034 +2.65 +0.10", "Hf16 0.579 -2.949 -2.234 +2.64 -0.23", "Hf17 2.936 -2.414 -0.009 +2.66 +0.29"]}, "references": {"Si_Hf(0)": "One Si lies 0.52 Å from a 7-fold site of Hf, with 4 O at 1.64 to 1.73 Å."}, "primitive_cell_Å": ["5.1136 0.0000 -0.0068", "0.0000 5.1816 0.0000", "-0.8647 0.0000 5.2237"], "supercell_matrix": [[-1, 2, -1], [1, 2, 1], [2, -1, -1]], "nearest_image_Å": 12.4}, "run_times": ["r²SCAN relaxation in VASP, with core levels and a triplet's single point, 2 runs (144 to 145 atoms): 533 to 873 s each on 16 vCPUs (Intel Xeon).", "r²SCAN relaxation of the perfect cell in VASP, with core levels and Bader charges (144 atoms): 341 s on 16 vCPUs (AMD EPYC).", "r²SCAN single point in VASP, and its Bader charges in critic2, 3 runs (144 to 145 atoms): 182 to 274 s each on 16 vCPUs (AMD EPYC, Intel Xeon).", "r²SCAN single points without a core hole and with each, in VASP, from a semilocal warm-up, 3 runs (144 to 145 atoms): 379 to 891 s each on 16 vCPUs (AMD EPYC).", "HSE06 single point without a core hole, in VASP, from a semilocal warm-up, 3 runs (144 to 145 atoms): 1,096 to 2,164 s each on 16 vCPUs (AMD EPYC, Intel Xeon).", "HSE06 single point with a core hole, in VASP, from a semilocal warm-up, 6 runs (144 to 145 atoms): 1,128 to 2,163 s each on 16 vCPUs (AMD EPYC, Intel Xeon).", "PBEsol single points without a core hole and with each, in VASP, from a semilocal warm-up, 3 runs (144 to 145 atoms): 199 to 549 s each on 16 vCPUs (AMD EPYC).", "PBEsol single point without a core hole, in VASP, from a semilocal warm-up (144 atoms): 222 s on 16 vCPUs (AMD EPYC)."]}